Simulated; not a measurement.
{"formula": "GaPSe2S2", "space_group": "P1", "property": "refractive index and optical absorption", "method": {"name": "r²SCAN+rVV10 by independent particles, moved to HSE06's gap, without excitons, local fields, phonons or spin–orbit coupling", "program": "dft", "known_error": "In our tests on 54 crystals with direct gaps over 1.2 eV, it missed the refractive index measured below the gap by 3% on average, while Abbe numbers were about a quarter too high, and absorption near the edge was often only half the measured."}, "notes": ["Local fields, which are strong in a molecule or a molecular ion, would lower the index most along its bonds, and can halve the birefringence.", "The onsets share the error of HSE06's gap. In our tests on 150 semiconductors to which it gave 1 to 4 eV, HSE06 missed the measured gap by 0.3 eV on average, and was up to about 1 eV too narrow in ionic ones.", "Coordinates of k are in the reciprocal axes of the conventional cell.", "The remaining notes are on the crystal's structure and ground state.", "The gap in r²SCAN+rVV10 is typically 20 to 30% too narrow, by our tests."], "values": {"refractive_index_at_long_wavelengths": 2.49, "electronic_permittivity": 6.18, "refractive_index_at_589_nm": 2.63, "refractive_index_at_589_nm_by_polarisation": {"at 34° from c": 2.57, "at 44° from a": 2.65, "at 47° from a": 2.68}, "birefringence_at_long_wavelengths": 0.093, "birefringence_at_589_nm": 0.106, "abbe_number": 13, "onset_of_direct_absorption_at_1_per_μm_eV": 3.36, "onset_above_band_gap_eV": 0.66, "onset_of_direct_absorption_at_10_per_μm_eV": 3.77, "direct_absorption_at_589_nm_per_μm": 0, "efficiency_of_an_ideal_solar_cell_0.5_μm_thick_by_direct_absorption_percent": 1.6}, "structure": {"cell": {"a": 5.628, "b": 5.631, "c": 5.941, "alpha": 117, "beta": 117.19, "gamma": 90.33}, "sites": [["Ga", "1a", 0, 0, 0], ["P", "1a", 0.2349, 0.7563, 0.4998], ["Se", "1a", 0.3641, 0.4119, 0.2489], ["Se", "1a", 0.5903, 0.123, 0.7521], ["S", "1a", 0.1395, 0.6455, 0.7394], ["S", "1a", 0.897, 0.8554, 0.2585]], "relaxed_in": "r²SCAN+rVV10", "starting_structure": "a calculated one from the Open Quantum Materials Database"}, "ground_state": {"method": "r²SCAN+rVV10", "program": "dft", "energy_above_hull_meV_per_atom": 2, "magnetic_order": "none"}, "notes_on_the_results": {"notes": ["Every transition is moved up by 0.68 eV, which makes the least direct gap 3.27 eV, as in HSE06. The band gap in HSE06 is 2.70 eV, and without phonons nothing is absorbed between the two.", "The transition across r²SCAN+rVV10's least direct gap, at a point near k = (0, 0.23, 0.35), is weak: its Kane energy 2|p|²/m is 0.10 eV, as a mean over polarisations. The first transition at that point whose mean Kane energy is 1 eV or more lies 1.78 eV higher.", "Some polarisation reaches 1 per μm at 3.30 eV, and at 3.46 eV all of them do, a spread of 0.16 eV. The first polarisation lies at 48° from c and the last at 22° from a, 77° apart.", "Up to 10 eV, the mean ε₂, smoothed, has peaks of 10 at 5.7 eV and 6.4 at 8.2 eV.", "Sunlight (AM1.5G) offers 4.0 mA/cm² above the band gap of 2.70 eV, of which a film 500 nm thick on a mirror, with no reflection at its front, absorbs 0.7 by direct transitions. With only the radiative loss of a perfect absorber with that gap, a film's efficiency would be 1.6%. With so indirect a gap a real film also absorbs with a phonon's help, as silicon does, and could be far more efficient."]}, "run_times": {"this_property": ["HSE06 single point with band energies (6 atoms, 4×4×4 k-mesh, bands at 3 k-points): 22 s on 16 vCPUs (AMD EPYC).", "r²SCAN+rVV10 single point with independent-particle optics, 2 runs (6 atoms, 5×5×5 k-mesh): 25 s (1 k-point for the optics, 13 empty bands) and 3.7 min (28 empty bands) on 4 vCPUs (AMD EPYC).", "Together these used 22 vCPU-minutes."]}}